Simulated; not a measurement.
{"formula": "Ni3Si", "space_group": "Pmmn", "property": "Bader charges", "method": {"name": "r²SCAN, with Bader's analysis of the density", "program": "our DFT code", "known_error": "In our tests on over 100 crystals, our DFT code's and VASP's mean charges of an element differed by 0.01 e in the median, and by about 0.3 e at most, in perchlorates, where our DFT code's match a calculation with all the electrons."}, "notes": ["Sites are numbered by element in the order of the structure's list, and are given only where an element's atoms differ by 0.05 e or more.", "A Bader charge is not an oxidation state: in a salt it's usually smaller, and in an alloy it also counts how the atoms share the space.", "Our own script averages the atoms' charges, and gives any maximum of the density on a bond between two like atoms of a non-metal or metalloid to those atoms.", "Electrons between the atoms, as in an electride, count as an atom's unless the density has a maximum there."], "structure": {"origin_choice": 2, "cell": {"a": 3.969, "b": 4.981, "c": 4.216}, "sites": [["Ni", "2a", 0.25, 0.25, 0.1731], ["Ni", "4e", 0.25, 0.5009, 0.6792], ["Si", "2b", 0.25, 0.75, 0.1863]], "relaxed_in": "r²SCAN", "starting_structure": "a calculated one from the Alexandria database"}, "values": {"mean_charges_e": {"Ni": -0.14, "Si": 0.42}, "charges_of_unlike_sites_e": {"Ni1": -0.09, "Ni2": -0.16}, "mean_basin_volumes_Å3": {"Ni": 10.3, "Si": 10.8}}, "ground_state": {"method": "r²SCAN", "program": "our DFT code", "energy_above_hull_meV_per_atom": 34, "magnetic_order": "none"}, "notes_on_the_results": {"notes": ["The remaining notes are on the crystal's structure and ground state.", "The crystal lies 34 meV per atom above another structure of this formula, one from the Materials Project in space group Pm-3m."]}, "run_times": {"this_property": ["Our DFT code, r²SCAN single point with Bader charges (8 atoms, 1,008 k-points): 40 s on 4 vCPUs (AMD EPYC)."]}}